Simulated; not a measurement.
{"formula": "BaScS2F", "space_group": "P4/mmm", "property": "infrared spectrum", "method": {"name": "r²SCAN, from the harmonic vibrations at Γ and the Born charges", "program": "dft", "known_error": "In our tests of r²SCAN on 200 measured infrared and Raman lines of 41 crystals, half of the frequencies were within 1.6% and nine in ten within 7%, soft ones worst, but no intensity was compared with a measurement."}, "notes": ["By symmetry, the optical modes are 3A2u + 4Eu, seen in infrared spectra alone; and B2u, seen in neither.", "Only a few kinds of bond are examined in naming a mode's motion, so it may also stretch others.", "The lines are at their harmonic, transverse frequencies. Stability away from Γ wasn't calculated. Intensities are areas, averaged over directions and for a mole of the formula as it's written. A relative one has the largest as 100, and is null where symmetry forbids the line. Brackets give the direction of the field that is absorbed. Only the main shares of the kinetic energy are given.", "The remaining notes are on the crystal's structure and ground state.", "The gap in r²SCAN is typically 20 to 30% too narrow, by our tests."], "values": {"infrared_active_lines": 7, "strongest_line_cm-1": 183, "its_intensity_km_per_mol": 1417, "total_intensity_km_per_mol": 3609, "highest_polar_longitudinal_frequency_cm-1": 471, "lines": [{"frequency_cm-1": 71, "symmetry": "Eu (⊥ c)", "relative_intensity": 10, "raman_active": false, "kinetic_energy": "Ba 38%, F 36%"}, {"frequency_cm-1": 102, "symmetry": "A2u (∥ c)", "relative_intensity": 6, "raman_active": false, "kinetic_energy": "Ba 47%, Sc 27%, S 16%"}, {"frequency_cm-1": 133, "symmetry": "B2u", "relative_intensity": null, "raman_active": false, "kinetic_energy": "S 100%"}, {"frequency_cm-1": 166, "symmetry": "Eu (⊥ c)", "relative_intensity": 28, "raman_active": false, "kinetic_energy": "S 75%, F 15%"}, {"frequency_cm-1": 170, "symmetry": "A2u (∥ c)", "relative_intensity": 19, "raman_active": false, "kinetic_energy": "S 58%, Sc 39%"}, {"frequency_cm-1": 183, "symmetry": "Eu (⊥ c)", "relative_intensity": 100, "raman_active": false, "kinetic_energy": "Sc 60%, F 32%"}, {"frequency_cm-1": 302, "symmetry": "Eu (⊥ c)", "relative_intensity": 57, "raman_active": false, "kinetic_energy": "S 82%"}, {"frequency_cm-1": 388, "symmetry": "A2u (∥ c)", "relative_intensity": 36, "raman_active": false, "kinetic_energy": "F 80%, Sc 17%", "motion": "stretches Sc–F"}]}, "structure": {"cell": {"a": 5.106, "c": 4.153}, "sites": [["Ba", "1a", 0, 0, 0], ["Sc", "1d", 0.5, 0.5, 0.5], ["S", "2e", 0, 0.5, 0.5], ["F", "1c", 0.5, 0.5, 0]], "relaxed_in": "r²SCAN", "starting_structure": "a calculated one from the Alexandria database"}, "ground_state": {"method": "r²SCAN", "program": "dft", "energy_above_hull_meV_per_atom": 0, "magnetic_order": "none"}, "notes_on_the_results": {"notes": ["The Born charges, as means over directions and each element's atoms, are 2.71 for Ba, 4.46 for Sc, −2.72 for S and −1.73 for F. A line's dipole needn't follow from the mean Born charges, since their principal values run from 3.15 to 5.12 for Sc, from −4.08 to −1.63 for S and from −2.86 to −1.16 for F."]}, "run_times": {"this_property": ["r²SCAN DFPT Γ-point phonons, permittivity and Born charges with their ground state (5 atoms, 128 k-points, 250-point k-mesh for the density and further k-points of its own for the field's response): 66 s on 4 vCPUs (Intel Xeon)."]}}